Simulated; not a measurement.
{"formula": "Cs2LiMnBr6", "space_group": "P-3m1", "property": "electric field gradients and quadrupole couplings", "method": {"name": "r²SCAN+U+rVV10 (U = 1.7 eV on Mn)", "program": "dft", "known_error": "In our tests on 74 crystals, none a known magnet or with a U, 83 quadrupole couplings lay typically 10% from the measured ones, but small ones can be far off, and in four salts with nearly degenerate d orbitals Fe's Mössbauer splittings were mostly 1.6 to 3 times too large."}, "notes": ["The gradients are for atoms at rest. Vzz is the tensor's principal value of largest size. A coupling is the size of eQVzz/h, for the isotope's tabulated quadrupole moment Q (Stone, IAEA, INDC(NDS)-0833, 2021).", "The gradients are those of the magnetic state, whose order, uneven filling of the orbitals or slight distortion can give a site a gradient or an asymmetry that the structure's symmetry forbids. Where it makes a site's atoms differ, the largest is given. An NQR line leaves out the hyperfine field of that order, which would split it.", "The remaining notes are on the crystal's structure and ground state.", "r²SCAN+U+rVV10 can choose the wrong magnetic order, or give one to a crystal that really has none."], "caution": "Some of these results are doubtful; see the notes after them.", "values": {"sites": {"Cs": {"Vzz_1e21_V_per_m2": 3.44, "asymmetry": 0.0, "isotope": "133Cs", "quadrupole_coupling_size_MHz": 0.285, "highest_NQR_line_MHz": 0.061}, "Li": {"Vzz_1e21_V_per_m2": 0.03}, "Mn": {"Vzz_1e21_V_per_m2": -0.11, "asymmetry": 0.0, "isotope": "55Mn", "quadrupole_coupling_size_MHz": 0.872, "highest_NQR_line_MHz": 0.262}, "Br": {"Vzz_1e21_V_per_m2": 26.2, "asymmetry": 0.18, "Vzz_axis": "towards a neighbouring Mn", "isotope": "79Br", "quadrupole_coupling_size_MHz": 195, "highest_NQR_line_MHz": 98.2}}}, "structure": {"cell": {"a": 7.432, "c": 6.393}, "sites": [["Cs", "2d", "1/3", "2/3", 0.251], ["Li", "1a", 0, 0, 0], ["Mn", "1b", 0, 0, 0.5], ["Br", "6i", 0.1633, 0.8367, 0.7365]], "relaxed_in": "r²SCAN+U+rVV10 (U = 1.7 eV on Mn)", "starting_structure": "a calculated one, made by putting other elements into a structure from the Materials Project or the Crystallography Open Database and relaxing it with the learned potential PET-OMat"}, "ground_state": {"method": "r²SCAN+U+rVV10", "program": "dft", "energy_above_hull_meV_per_atom": 8, "magnetic_order": "ferromagnetic", "kind_of_order_is_decided_in_this_method": false}, "notes_on_the_results": {"notes": ["By Löwdin's projections, Br's p orbital along the axis of Vzz holds 1.69 electrons, and the two across it 1.88 each on average. These counts move charge from anions to cations, so they compare only between sites with like neighbours, and to about 0.03 electron. In our tests an imbalance of under 0.2 electron followed the gradient poorly.", "At Cs, Li and Mn, a coarser mesh of k-points may change the gradient by up to a quarter, or by 0.04 × 10²¹ V/m² where it is small.", "At Li the asymmetry comes out as 0.00, and 7Li's coupling and highest NQR line as 0.027 and 0.013 MHz. Only Vzz is given as a value, and it shows only that the gradient is near zero, since in a metal so small a one may be mostly the k-mesh's noise.", "The remaining notes are on the crystal's structure and ground state.", "The magnetic order is undecided, since the lowest states are too close to rank with confidence.", "The Mn ions lie on a symmetry axis and, by a rough count from the net moment, may have their d level partly filled. Uniform strains that split it led to no clearly lower state, but no run started from a Jahn–Teller distortion that alternates from ion to ion. So r²SCAN+U+rVV10 could have missed a gap that needs such a distortion, or an order of the orbitals or charges.", "The electrons with a U may settle in several states, and this is the lowest that a search found in this cell.", "The crystal comes out as a metal with its U, which suits insulators: a U favours moments, and an order of charges or orbitals that would open a gap can be missed."]}, "run_times": {"this_property": ["r²SCAN+U+rVV10 single point with electric field gradients, 2 runs (10 atoms, spin-polarised): 24 s (750 k-points) and 52 s (1,440 k-points) on 16 vCPUs.", "r²SCAN+U+rVV10 single point (10 atoms, 384 k-points, spin-polarised): 33 s on 16 vCPUs (Intel Xeon).", "Together these used 29 vCPU-minutes."]}}